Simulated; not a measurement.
{"formula": "TlI", "space_group": "Pm-3m", "property": "the optical frequencies, with the atoms that move in each", "method": {"name": "lattice dynamics at Γ, starting from the crystal as relaxed in r²SCAN+D3", "program": "our DFT code", "run_in": "r²SCAN+D3", "as_run": ["Our DFT code calculated the vibrations at Γ by perturbation theory in r²SCAN+D3, for the relaxed crystal."], "in_general": "The harmonic frequencies at the zone centre of the primitive cell are calculated in the ground state's own method and magnetic order, for a metal or an insulator. They leave out the longitudinal shift, anharmonicity and the rest of the zone, so they can't show that a crystal is stable. Against 15 or more crystals' measurements, r²SCAN's and HSE06's highest frequency was typically 2 or 3% off, more if soft. Our DFT code gives the force constants, or VASP the forces on displaced atoms, from which our own scripts take them. The scripts impose the crystal's symmetry and the acoustic sum rule, and find the modes."}, "notes": ["Our DFT code calculated the vibrations at Γ by perturbation theory in r²SCAN+D3, for the relaxed crystal."], "values": {"lowest_optical_vibration_at_Γ_in_cm⁻¹": 31, "highest_vibration_at_Γ_without_the_longitudinal_shift_in_cm⁻¹": 31}, "structure": {"cell": {"a": 4.204}, "sites": [["Tl", "1a", 0, 0, 0], ["I", "1b", 0.5, 0.5, 0.5]], "relaxed_in": "r²SCAN+D3", "starting_structure": "a calculated one from the Materials Project"}, "notes_on_the_results": {"notes": ["Optical vibrations at Γ in cm⁻¹: 31 (×3). Its kinetic energy is 62% I and 38% Tl. In a polar crystal these are the transverse frequencies.", "Each element's frequency in cm⁻¹, if one of its atoms moved in every primitive cell, all in step, with the other atoms held, as a root mean square over sites and directions: Tl 19 and I 25. The root mean square of all the frequencies at Γ, with the three acoustic ones as zero, is 22 cm⁻¹."]}, "run_times": {"this_calculation": ["Our DFT code, r²SCAN+D3 DFPT Γ-point phonons with their ground state (2 atoms, 256 k-points): 34 s on 4 vCPUs (Intel Xeon)."]}}